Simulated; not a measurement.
{"material": "amorphous La₀.₇Zr₀.₃O₁.₆₅ on monolayer WS₂", "family": "amorphous insulators on monolayer channels", "design": {"channel": "WS2", "host": "La", "guest": "Zr", "share": 0.3, "nitrogen": 0}, "what": "band alignment of amorphous La₀.₇Zr₀.₃O₁.₆₅ and monolayer WS₂, as the mean of 16 stacks", "method": "A stack is periodic, with one perfect trigonal prismatic sheet of 12 formula units between the two faces of a film of the insulator. The film was melted and quenched alone by the learned potential PET-MAD, with every mass set to 25 u, and four hydrogens on each face, which extra anions balance (two H₂O in an oxide). Restraints kept it within 21 Å, the anions apart, and each hydrogen on an anion near its face. That potential, with D3's dispersion, laid the sheet on the film and set the stack's height. Then r²SCAN+rVV10 relaxed its atoms for up to about eight steps at Γ, and r²SCAN at one other k-point lined up the sheet and the film's middle by the potentials at their atoms. The insulator's edges are medians over 6 cells of the glass alone, which PET-MAD quenched and r²SCAN relaxed. They are from PBE0 with 1/ε∞ of exact exchange, in one snapshot of PET-MAD's zero-point and 300 K vibrations. The sheet is cut from the 2H crystal, as r²SCAN+rVV10 relaxes that. Its edges are the free sheet's in HSE06, each moved as spin–orbit coupling moves r²SCAN's. The code is our DFT code, but for the crystal, the spin–orbit shifts and the glass's ε∞, which are VASP's. The optical permittivity is from r²SCAN in VASP.", "check_against_measurements": {"summary": "This method failed its check, against 20 barriers for holes by photoemission on MoS₂ and WS₂ of one or more layers. A change of insulator was 1.31 eV off (root mean square), where 0.5 was allowed and predicting no change gives 1.28. The values were 1.0 eV off, and the worst, one each of TiO₂ and ZnO, 2.5 eV. Three changes of channel on silica were 0.95 eV off, against 0.57. Six conduction edges by internal photoemission were from 0.4 eV too low to 1.4 eV too high. These figures are from before hydrogen was tethered to the anions in the melt. The channel's gap, which the barrier for electrons subtracts, is unchecked, as are the density, the permittivity and the bonds.", "properties": {}}, "caveats": ["The barriers rest on the dipoles of the film's faces, which the potential and the assumed amount of hydrogen set, and the standard errors leave that out. The potential feels no long-range field, and nothing keeps a film unpolarised. So a stack's barriers are for the film's middle, between faces whose own can differ by 2 eV. An insulator that is grown on a sheet may meet it quite differently, and its screening of the sheet's gap isn't included.", "A stack has a gap if r²SCAN gives it over 0.3 eV at its one k-point. The others are averaged in, and the mean is unsound if they are the majority.", "By our own rule, a cell is partly crystallised if its cations' strongest Bragg peak is over half a perfect crystal's. Glassy ones have 0.15 to 0.4 of it, and some lie between.", "The hybrid's gaps of these glasses can miss those of real films by about 2 eV either way. Silica's is 9.9 eV against a measured 8.9 (Afanas'ev and Stesmans, 2000).", "The quick quench leaves defects in some films, such as molecules of water, or silicon with under four anions."], "caution": "Some of these results are doubtful; see the notes after them.", "percent_of_stacks_with_a_gap": 100.0, "channel_gap_ev": 2.09, "values": {"electron_barrier_ev": 3.221, "hole_barrier_ev": 0.154, "insulator_gap_ev": 5.465, "density_g_cm3": 5.916, "optical_permittivity": 4.278}, "standard_errors_of_sampling": {"electron_barrier_ev": 0.098, "hole_barrier_ev": 0.082, "insulator_gap_ev": 0.084, "density_g_cm3": 0.054, "optical_permittivity": 0.044}, "standard_deviation_between_stacks_ev": 0.29, "with_the_glass_edges_from": {"r2scan": {"electron_barrier_ev": 2.705, "hole_barrier_ev": -0.647}, "hse06": {"electron_barrier_ev": 3.054, "hole_barrier_ev": 0.026}, "dielectric_dependent_pbe0_at_rest": {"electron_barrier_ev": 3.371, "hole_barrier_ev": 0.297}}, "partly_crystallised_but_counted_with_the_rest": {"stacks": "8 of 16", "cells_of_the_glass": "1 of 6"}, "estimate_for_four_sheets": {"how": "No such stack was calculated. Four free sheets' edges are placed by the potentials at their outermost sheet's atoms, in the monolayer's line-up. They are from a 6×6 k-mesh, which can widen the gap by about 0.1 eV.", "electron_barrier_ev": 3.256, "hole_barrier_ev": 0.535, "channel_gap_ev": 1.674}, "definitions": "The barrier for holes is the channel's valence edge less the insulator's, and that for electrons is the insulator's conduction edge less the channel's. By our own rule, the glass's valence edge passes over one filled level for every 20 anions, which in oxides usually puts it 0.2 to 0.7 eV under the highest, and with nitrogen can put it further. Its conduction edge passes over up to as many empty levels that are spread over fewer than ten atoms.", "notes_on_the_results": {"caveats": ["Half or more of this design's stacks partly crystallised, so its mean barriers aren't those of a wholly amorphous insulator."]}, "run_times": ["r²SCAN and HSE06 on the channel in our DFT code, 2 runs (3 to 12 atoms): 22 to 28 s each on 16 vCPUs (AMD EPYC, Intel Xeon).", "melt, quench and vibrations of the glass with PET-MAD, 6 runs (98 atoms): 1,840 to 1,894 s each on 4 vCPUs (AMD EPYC).", "r²SCAN relaxation of the glass in our DFT code, 6 runs (98 atoms): 285 to 915 s each on 16 vCPUs (AMD EPYC, Intel Xeon).", "levels of the glass in our DFT code, once with HSE06 and twice with dielectric-dependent PBE0, 6 runs (98 atoms): 290 to 583 s each on 16 vCPUs (AMD EPYC).", "melt and quench of the film with PET-MAD, 16 runs (118 atoms): 759 to 1,712 s each on 4 vCPUs (AMD EPYC, Intel Xeon).", "relaxation of the sheet on the film with PET-MAD and D3, 16 runs (154 atoms): 319 to 630 s each on 4 vCPUs (AMD EPYC, Intel Xeon).", "r²SCAN+rVV10 relaxation of the stack in our DFT code, 16 runs (154 atoms): 95 to 404 s each on 16 vCPUs (AMD EPYC, Intel Xeon)."]}